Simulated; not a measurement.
{"formula": "Ra3EuNb2O9", "space_group": "P-3m1", "property": "band gap", "method": {"name": "HSE06, without phonons or spin–orbit coupling", "program": "our DFT code", "known_error": "In our tests on three rock-salt chalcogenides of divalent europium, HSE06's gap was 1 to 1.5 eV narrower than the measured one, and we have no test on its other compounds."}, "notes": ["The least direct gap is taken within one spin.", "With divalent europium this gap depends on the code: VASP's is usually about 0.3 eV narrower than our DFT code's.", "HSE06 with spin–orbit coupling isn't set up here for magnets.", "Spin–orbit coupling, which is left out, may change this gap.", "The remaining notes are on the crystal's structure and ground state.", "Nearly all the compounds of Ra from which the hull is built are copies of like elements' compounds, so a missing competing phase is likelier than usual.", "r²SCAN can make the volume of a compound of divalent Eu 5% too small.", "r²SCAN can choose the wrong magnetic order in a metal."], "caution": "The crystal's structure or ground state is in some doubt; see the notes after the results.", "structure": {"cell": {"a": 6.037, "c": 7.476}, "sites": [["Ra", "1a", 0, 0, 0], ["Ra", "2d", "1/3", "2/3", 0.3238], ["Eu", "1b", 0, 0, 0.5], ["Nb", "2d", "1/3", "2/3", 0.8351], ["O", "3e", 0.5, 0, 0], ["O", "6i", 0.1798, 0.8202, 0.6916]], "relaxed_in": "r²SCAN", "starting_structure": "a guess, made by putting other elements into another crystal's structure, with its cell estimated from like compounds, by learned potentials and a fit to DFT's volumes"}, "values": {"band_gap_eV": 0.62, "gap_type": "indirect, but nearly direct", "valence_top_at": "L", "conduction_bottom_at": "Γ", "least_direct_gap_eV": 0.64, "least_direct_gap_at": "Γ", "band_gap_with_spin_orbit_eV": null}, "ground_state": {"method": "r²SCAN", "program": "our DFT code", "energy_above_hull_meV_per_atom": 0, "band_gap_eV": 0.0, "band_gap_with_spin_orbit_eV": 0.0, "magnetic_order": "ferromagnetic"}, "notes_on_the_results": {"notes": ["Both edges belong to the majority spin.", "The structure was relaxed as a metal's, since r²SCAN leaves it no gap.", "The remaining notes are on the crystal's structure and ground state.", "r²SCAN puts europium's filled 4f states too high, which often closes a gap, and then makes its magnetic order unreliable. In that functional the crystal's electrons nearly fill whole bands, so the real one may well be a semiconductor.", "Spin–orbit coupling takes the ground state's density of states at the Fermi level from 0.26 to 0.55 per eV per atom. So large a change may come from a sharp peak, and is then unreliable."]}, "run_times": {"this_property": ["Our DFT code, HSE06 single point with band energies, 2 runs (15 atoms, 72 k-points, spin-polarised): 6.8 min (bands at 3 k-points) and 15 min (bands at 6 k-points) on 32 vCPUs (Intel Xeon).", "Our DFT code, PBEsol+U single point (15 atoms, 18 k-points, spin-polarised): 20 s on 4 vCPUs (Intel Xeon).", "Our DFT code, HSE06 single point (15 atoms, 72 k-points, spin-polarised): 59 min on 16 vCPUs (Intel Xeon).", "Together these used 28 vCPU-hours."]}}